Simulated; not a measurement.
{"title": "In in place of Si, by its depth in H-covered Si(110)", "sort": "surface segregation", "process": "epitaxy on Si from the vapour, or its doping, pretreatment or contamination", "equation": "In (deep) + Si (shallow) → In (shallow) + Si (deep)", "surface": "H-covered Si(110): unreconstructed. Each dangling bond bears H.", "series": [{"series": "surface segregation, as the dopant changes (crystal: Si; face: (110); cover: H)", "what_changes": "the dopant", "here": "In"}, {"series": "surface segregation, as the face changes (dopant: In; crystal: Si; cover: H)", "what_changes": "the face", "here": "(110)"}, {"series": "surface segregation, as the crystal changes (dopant: In; face: (110); cover: H)", "what_changes": "the crystal", "here": "Si"}, {"series": "surface segregation, as the cover changes (dopant: In; crystal: Si; face: (110))", "what_changes": "the cover", "here": "H"}], "method": {"slab": "The slab has 9 atomic layers, and was built at the bulk's r²SCAN+rVV10 lattice constants. Its lowest layer is held, as is the underside's ending of H. The top's reconstruction and cover were chosen, and weren't tested against others. The dopant was relaxed from the lattice's sites. No other form, such as an interstitial, was searched for. For this record DFT relaxed all but the 24 held atoms of the slab's 132 (InSi₁₀₇H₂₄), in a periodic cell of 11.53 by 10.87 Å at 90° (1.25 nm²) that is 30 Å high. Any DFT that went into making the slab beforehand, as for its lattice constants, was done in our DFT code, another plane-wave PAW code.", "dft": "Plane-wave PAW DFT in VASP 6.6.1, with a cutoff of 500 eV, a 2×2 mesh of k-points shifted from Γ by 0.5 and 0.5 of a step, Gaussian smearing of 0.02 eV and a dipole correction. Each gas is one molecule in a box, at the same cutoff. The PAW datasets are VASP's H_GW, In_d and Si, whose projectors are applied in real space on slabs. Structures were converged on r²SCAN+rVV10's own forces, to 0.03 eV/Å unless a doubt says otherwise, by our optimiser, in which a learned potential only chooses the next point. Each energy is then a single point from a fresh start, with its total moment held at a whole number. Where a closed shell on a slab had orbitals that polarise easily, or a narrow gap, a start with opposed moments was tried too, and a triplet if that won, if the gap was narrow or, in r²SCAN+rVV10, if one atom had filled and empty levels close together. A molecule with a small gap was tried at other total moments. Other methods began from r²SCAN+rVV10's moments, and on a slab kept an open shell's total. The lowest state is given, and that search can miss a lower one. The values in HSE06-D3(BJ), rev-vdW-DF2 and RPBE are such single points on r²SCAN+rVV10's structures, and not those methods' own minima or saddles. RPBE has no dispersion term, so can put a state that dispersion binds, as it does a large adsorbed molecule, far too high. Short launches in RPBE start each run, seed its spins, and print the charges of r²SCAN+rVV10's orbitals, which they then hold still. Their energies and forces, of which VASP can warn, aren't used.", "search": "Each slab was relaxed by DFT from the built lattice, with no search for rebuilt forms, so a lower form may exist."}, "known_errors": ["This sort of step missed our check against measurements. Against 6 measured segregation enthalpies on Si(001) and Ge(001), r²SCAN+rVV10 was off by 0.29 eV on average (53% of their mean size), and too low in 4. On the same structures the error was 0.30 eV (53%) in HSE06-D3(BJ), 0.26 eV (47%) in rev-vdW-DF2, 0.28 eV (51%) in RPBE. Of 9 differences over 0.3 eV between those cases, r²SCAN+rVV10 had the right sign in 8, and was off by 0.39 eV (72%) on average. The references are all one laboratory's, from growth that may not have reached equilibrium, and no compound was checked. These checks, and any counts of repeated searches, are from calculations in our DFT code, another code. On our DFT code's structures for 81 cases, VASP's barriers and energies differed from that code's by a mean 0.016 eV in r²SCAN+rVV10 (1.4% of their mean size), by 0.009 eV or less in HSE06-D3(BJ) and RPBE (under 1%), and by 0.031 eV in rev-vdW-DF2 (3%). In the 38 quickest of 64 cases that were repeated whole, r²SCAN+rVV10's values differed by a median 0.013 eV (1%). But three of those searches ended with another path or site, and had values up to fourfold, or 1.5 eV, apart.", "In our DFT code, a finer k-mesh moved barriers and reaction energies by under 0.01 eV on average (under 1%), and by 0.17 eV at most.", "Segregation energies can depend more on the k-mesh than that average, where the dopant gives a carrier. A dopant can also give its carrier to the surface's own states, and its energy then needn't have levelled off by the deep reference's layer. Those tests were in our DFT code.", "Energies are electronic ones, extrapolated to no smearing, with no zero-point, thermal or entropy terms and no spin–orbit coupling. They hold for this slab and coverage, and the slab's size wasn't varied for this case."], "values": [{"quantity": "segregation energy to the top atomic layer", "definition": "The neutral slab's energy with the In atom there, less that with it in the sixth atomic layer, so it's negative where the shallower site is favoured. There is one In atom to 125 Å² of the face, so neither state is the dilute bulk's. In a covered site the In atom starts bonded to that site's H.", "eV": {"r²SCAN+rVV10": 0.14, "HSE06-D3(BJ)": 0.13, "rev-vdW-DF2": 0.09, "RPBE": 0.09}, "agreement": "The slab's 3 methods with dispersion agree on the sign, and span 0.05 eV, or 36% of r²SCAN+rVV10's value. RPBE, without dispersion, has the same sign as r²SCAN+rVV10."}, {"quantity": "segregation energy to the second atomic layer", "definition": "As for the value before, at this site.", "eV": {"r²SCAN+rVV10": -0.11, "HSE06-D3(BJ)": -0.12, "rev-vdW-DF2": -0.12, "RPBE": -0.12}, "agreement": "The slab's 3 methods with dispersion agree on the sign, and span 0.01 eV, or 9% of r²SCAN+rVV10's value. RPBE, without dispersion, has the same sign as r²SCAN+rVV10."}, {"quantity": "segregation energy to the third atomic layer", "definition": "As for the value before, at this site.", "eV": {"r²SCAN+rVV10": -0.02, "HSE06-D3(BJ)": -0.02, "rev-vdW-DF2": -0.02, "RPBE": -0.03}, "agreement": "The slab's 3 methods with dispersion agree on the sign, and span 0.00 eV."}, {"quantity": "segregation energy to the fourth atomic layer", "definition": "As for the value before, at this site.", "eV": {"r²SCAN+rVV10": -0.02, "HSE06-D3(BJ)": -0.02, "rev-vdW-DF2": -0.02, "RPBE": -0.02}, "agreement": "The slab's 3 methods with dispersion agree on the sign, and span 0.00 eV."}, {"quantity": "segregation energy to the top atomic layer, with that site's H gone to the gas as ½ H₂", "definition": "The energy of the slab with a bare In atom in its top layer and of half a H₂ molecule, less that of the wholly covered slab with the In atom in the sixth atomic layer.", "eV": {"r²SCAN+rVV10": -0.45, "HSE06-D3(BJ)": -0.67, "rev-vdW-DF2": -0.43, "RPBE": -0.53}, "agreement": "The slab's 3 methods with dispersion agree on the sign, and span 0.24 eV, or 53% of r²SCAN+rVV10's value. RPBE, without dispersion, has the same sign as r²SCAN+rVV10."}], "notes": ["HSE06-D3(BJ)'s values, and any that build on them, are less sure for the state “In in the top atomic layer”, the state “In in the second atomic layer”, the state “In in the third atomic layer”, the state “In in the fourth atomic layer” and the state “In in the sixth atomic layer”, where r²SCAN+rVV10's gap is under 0.3 eV, since exact exchange on so few k-points can open a false gap.", "HSE06-D3(BJ)'s exact exchange is on VASP's coarser grid (PRECFOCK = Fast). "], "states": {"about": "All of these are r²SCAN+rVV10's, unless a key names another method. An atom's number is its place in the cell, and a bonded neighbour is any atom within about 1.3 times the sum of the covalent radii, which at a saddle can be a mere contact. An atom's moment is that within its Voronoi cell. A slab's gap and edges are those of the whole thin slab at its k-points, surface states and underside included, so they aren't the material's own. Those points omit Γ, so they can overstate even the slab's gap, and serve only to compare states. Where a molecule has no bound empty level, its LUMO is a state of its box. The dipole is the whole cell's, and is positive where its positive end is on top. Bader's charges are left out where their basins were doubtful, and on a slab with covalent bonds between like atoms, where their signs can mislead. Hirshfeld's are on another scale, and are usually several times smaller. ", "each": [{"state": "In in the top atomic layer", "formula": "InSi₁₀₇H₂₄", "forms_relaxed_by_dft": 1, "bonded_neighbours_Å": {"In5": "H131 1.73, Si17 2.60, Si3 2.61, Si2 2.61"}, "hirshfeld_charges_e": {"In5": 0.16}, "moments_muB": {"cell": 1.0, "Si2": 0.13, "Si3": 0.13}, "gap_eV": {"r²SCAN+rVV10": 0.13, "HSE06-D3(BJ)": 0.26}, "band_edges_from_the_vacuum_eV": {"r²SCAN+rVV10": {"highest_filled": -5.25, "lowest_empty": -5.12}, "HSE06-D3(BJ)": {"highest_filled": -5.39, "lowest_empty": -5.13}}, "dipole_e_Å": -0.21, "positions_Å": "Si2 3.74 1.21 22.65; Si3 7.80 1.21 22.64; In5 5.77 2.82 22.98; Si17 5.77 4.08 20.70; H131 5.77 3.80 24.40"}, {"state": "In in the second atomic layer", "formula": "InSi₁₀₇H₂₄", "forms_relaxed_by_dft": 1, "bonded_neighbours_Å": {"In17": "Si5 2.55, Si29 2.56, Si20 2.58, Si21 2.58"}, "hirshfeld_charges_e": {"In17": 0.1}, "moments_muB": {"cell": 1.0, "Si21": 0.11, "Si20": 0.11}, "gap_eV": {"r²SCAN+rVV10": 0.12, "HSE06-D3(BJ)": 0.28}, "band_edges_from_the_vacuum_eV": {"r²SCAN+rVV10": {"highest_filled": -5.04, "lowest_empty": -4.92}, "HSE06-D3(BJ)": {"highest_filled": -5.23, "lowest_empty": -4.95}}, "dipole_e_Å": -0.11, "positions_Å": "Si5 5.76 2.43 22.94; In17 5.76 3.97 20.90; Si20 3.74 5.56 20.70; Si21 7.79 5.56 20.70; Si29 5.76 2.67 18.69"}, {"state": "In in the third atomic layer", "formula": "InSi₁₀₇H₂₄", "forms_relaxed_by_dft": 1, "bonded_neighbours_Å": {"In29": "Si17 2.52, Si41 2.53, Si27 2.55, Si26 2.55"}, "hirshfeld_charges_e": {"In29": 0.09}, "moments_muB": {"cell": 1.0}, "gap_eV": {"r²SCAN+rVV10": 0.1, "HSE06-D3(BJ)": 0.22}, "band_edges_from_the_vacuum_eV": {"HSE06-D3(BJ)": {"highest_filled": -5.21, "lowest_empty": -4.99}}, "dipole_e_Å": -0.09, "positions_Å": "Si17 5.76 4.18 20.91; Si26 3.72 1.25 18.75; Si27 7.81 1.25 18.75; In29 5.76 2.77 18.82; Si41 5.76 4.15 16.71"}, {"state": "In in the fourth atomic layer", "formula": "InSi₁₀₇H₂₄", "forms_relaxed_by_dft": 1, "bonded_neighbours_Å": {"In41": "Si29 2.52, Si53 2.52, Si44 2.54, Si45 2.54"}, "hirshfeld_charges_e": {"In41": 0.08}, "moments_muB": {"cell": 1.0}, "gap_eV": {"r²SCAN+rVV10": 0.09, "HSE06-D3(BJ)": 0.2}, "band_edges_from_the_vacuum_eV": {"HSE06-D3(BJ)": {"highest_filled": -5.15, "lowest_empty": -4.95}}, "dipole_e_Å": -0.05, "positions_Å": "Si29 5.77 2.63 18.93; In41 5.77 4.05 16.85; Si44 3.71 5.54 16.83; Si45 7.82 5.54 16.83; Si53 5.77 2.64 14.77"}, {"state": "In in the sixth atomic layer", "formula": "InSi₁₀₇H₂₄", "forms_relaxed_by_dft": 1, "bonded_neighbours_Å": {"In65": "Si77 2.51, Si53 2.51, Si69 2.54, Si68 2.54"}, "hirshfeld_charges_e": {"In65": 0.08}, "moments_muB": {"cell": 1.0}, "gap_eV": {"r²SCAN+rVV10": 0.09, "HSE06-D3(BJ)": 0.19}, "band_edges_from_the_vacuum_eV": {"HSE06-D3(BJ)": {"highest_filled": -5.09, "lowest_empty": -4.9}}, "dipole_e_Å": 0.04, "positions_Å": "Si53 5.77 2.64 15.08; In65 5.77 4.06 13.01; Si68 3.71 5.55 12.99; Si69 7.82 5.55 12.99; Si77 5.77 2.64 10.94"}, {"state": "In in the top atomic layer, without that site's H", "formula": "InSi₁₀₇H₂₃", "forms_relaxed_by_dft": 1, "bonded_neighbours_Å": {"In5": "Si3 2.49, Si2 2.49, Si17 2.55"}, "hirshfeld_charges_e": {"In5": 0.21}, "gap_eV": {"r²SCAN+rVV10": 1.44, "HSE06-D3(BJ)": 1.85}, "band_edges_from_the_vacuum_eV": {"r²SCAN+rVV10": {"highest_filled": -4.91, "lowest_empty": -3.47}, "HSE06-D3(BJ)": {"highest_filled": -5.12, "lowest_empty": -3.27}}, "dipole_e_Å": 0.07, "positions_Å": "Si2 3.61 1.19 22.69; Si3 7.92 1.19 22.69; In5 5.77 2.43 22.50; Si17 5.77 4.15 20.62"}, {"state": "H₂ in the gas", "formula": "H₂", "bonded_neighbours_Å": {"H1": "H2 0.74"}, "hirshfeld_charges_e": {"H1": 0.0}, "homo_lumo_gap_eV": {"r²SCAN+rVV10": 10.86, "HSE06-D3(BJ)": 11.46}}]}, "run_times": ["r²SCAN+rVV10 relaxation in VASP, with the learned potential PET-MAD choosing the steps, 6 runs (131 to 132 atoms): 692 to 5,967 s each on 32 vCPUs (AMD EPYC, Intel Xeon).", "r²SCAN+rVV10 single point in VASP, after a rough start in RPBE, 6 runs (131 to 132 atoms): 555 to 2,555 s each on 32 vCPUs (AMD EPYC, Intel Xeon).", "r²SCAN+rVV10 relaxation of a molecule in VASP, with the learned potential PET-MAD choosing the steps (2 atoms): 67 s on 8 vCPUs (AMD EPYC).", "r²SCAN+rVV10 single point of a molecule in VASP, after a rough start in RPBE (2 atoms): 107 s on 8 vCPUs (Intel Xeon).", "rev-vdW-DF2 single point in VASP, after a rough start in RPBE, 6 runs (131 to 132 atoms): 311 to 1,126 s each on 32 vCPUs (AMD EPYC, Intel Xeon).", "RPBE single point in VASP, after a rough start in RPBE, 6 runs (131 to 132 atoms): 246 to 911 s each on 32 vCPUs (AMD EPYC, Intel Xeon).", "HSE06-D3(BJ) single point in VASP, after a rough start in RPBE, 6 runs (131 to 132 atoms): 2,808 to 9,290 s each on 32 vCPUs (AMD EPYC).", "rev-vdW-DF2 single point of a molecule in VASP, after a rough start in RPBE (2 atoms): 34 s on 8 vCPUs (AMD EPYC).", "RPBE single point of a molecule in VASP, after a rough start in RPBE (2 atoms): 19 s on 8 vCPUs (AMD EPYC).", "HSE06-D3(BJ) single point of a molecule in VASP, after a rough start in RPBE (2 atoms): 26 s on 8 vCPUs (AMD EPYC)."]}